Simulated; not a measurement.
{"material": "amorphous Sr₀.₈Si₀.₂O₁.₂ on monolayer MoS₂", "family": "amorphous insulators on monolayer channels", "design": {"channel": "MoS2", "host": "Sr", "guest": "Si", "share": 0.2, "nitrogen": 0}, "what": "one periodic stack of amorphous Sr₀.₈Si₀.₂O₁.₂ and monolayer MoS₂, with two interfaces", "formula": "Mo12Sr40H8O64S24Si10", "method": "A stack is periodic, with one perfect trigonal prismatic sheet of 12 formula units between the two faces of a film of the insulator. The film was melted and quenched alone by the learned potential PET-MAD, with every mass set to 25 u, and four hydrogens on each face, which extra anions balance (two H₂O in an oxide). Restraints kept it within 21 Å, the anions apart, and each hydrogen on an anion near its face. That potential, with D3's dispersion, laid the sheet on the film and set the stack's height. Then r²SCAN+rVV10 relaxed its atoms for up to about eight steps at Γ, and r²SCAN at one other k-point lined up the sheet and the film's middle by the potentials at their atoms. The insulator's edges are medians over 6 cells of the glass alone, which PET-MAD quenched and r²SCAN relaxed. They are from PBE0 with 1/ε∞ of exact exchange, in one snapshot of PET-MAD's zero-point and 300 K vibrations. The sheet is cut from the 2H crystal, as r²SCAN+rVV10 relaxes that. Its edges are the free sheet's in HSE06, each moved as spin–orbit coupling moves r²SCAN's. The code is our DFT code, but for the crystal, the spin–orbit shifts and the glass's ε∞, which are VASP's.", "check_against_measurements": {"summary": "This method failed its check, against 20 barriers for holes by photoemission on MoS₂ and WS₂ of one or more layers. A change of insulator was 1.31 eV off (root mean square), where 0.5 was allowed and predicting no change gives 1.28. The values were 1.0 eV off, and the worst, one each of TiO₂ and ZnO, 2.5 eV. Three changes of channel on silica were 0.95 eV off, against 0.57. Six conduction edges by internal photoemission were from 0.4 eV too low to 1.4 eV too high. These figures are from before hydrogen was tethered to the anions in the melt. The channel's gap, which the barrier for electrons subtracts, is unchecked, as are the density, the permittivity and the bonds.", "properties": {}}, "caveats": ["The barriers rest on the dipoles of the film's faces, which the potential and the assumed amount of hydrogen set, and the standard errors leave that out. The potential feels no long-range field, and nothing keeps a film unpolarised. So a stack's barriers are for the film's middle, between faces whose own can differ by 2 eV. An insulator that is grown on a sheet may meet it quite differently, and its screening of the sheet's gap isn't included.", "A stack has a gap if r²SCAN gives it over 0.3 eV at its one k-point. The others are averaged in, and the mean is unsound if they are the majority.", "By our own rule, a cell is partly crystallised if its cations' strongest Bragg peak is over half a perfect crystal's. Glassy ones have 0.15 to 0.4 of it, and some lie between.", "The hybrid's gaps of these glasses can miss those of real films by about 2 eV either way. Silica's is 9.9 eV against a measured 8.9 (Afanas'ev and Stesmans, 2000).", "The quick quench leaves defects in some films, such as molecules of water, or silicon with under four anions."], "this_stack": {"electron_barrier_ev": null, "hole_barrier_ev": null, "r2scan_gap_at_one_k_point_ev": 0.136}, "mean_of_all_stacks": {"electron_barrier_ev": null, "hole_barrier_ev": null, "percent_with_a_gap": 6.25}, "partly_crystallised": false, "strongest_bragg_peak_of_the_cations": 0.337, "closest_pair_across_without_hydrogen": {"atoms": "S–O", "angstrom": 2.81}, "hydrogens_on_no_anion": 0, "oxygens_with_two_or_more_hydrogens": 0, "silicons_with_under_four_anions": 0, "quench_ps": 15.0, "structure_from_learned_potential": {"lattice_angstrom": [[11.0, 0.0, 0.0], [-5.5, 9.526, 0.0], [0.0, 0.0, 26.689]], "sites_fractional": [["Mo", 0.1812, 0.662, 0.0538], ["S", 0.8488, 0.3297, 0.9957], ["S", 0.8495, 0.33, 0.1127], ["Mo", 0.348, 0.9949, 0.054], ["S", 0.0137, 0.6607, 0.9955], ["S", 0.0141, 0.6625, 0.1121], ["Mo", 0.1802, 0.1623, 0.0534], ["S", 0.8459, 0.8273, 0.9951], ["S", 0.8458, 0.8288, 0.111], ["Mo", 0.3471, 0.4949, 0.0541], ["S", 0.0141, 0.1629, 0.9951], ["S", 0.0132, 0.1611, 0.1118], ["Mo", 0.5129, 0.8283, 0.0541], ["S", 0.1808, 0.4949, 0.9956], ["S", 0.1806, 0.4944, 0.1115], ["Mo", 0.5153, 0.3299, 0.0542], ["S", 0.1802, 0.9945, 0.9956], ["S", 0.1794, 0.9948, 0.111], ["Mo", 0.6796, 0.6612, 0.0538], ["S", 0.3484, 0.3292, 0.9957], ["S", 0.3476, 0.3282, 0.112], ["Mo", 0.8474, 0.9952, 0.053], ["S", 0.5122, 0.6621, 0.9963], ["S", 0.5132, 0.6617, 0.1125], ["Mo", 0.6843, 0.1632, 0.0542], ["S", 0.3475, 0.8291, 0.9955], ["S", 0.3471, 0.8288, 0.1124], ["Mo", 0.8481, 0.4949, 0.0543], ["S", 0.5171, 0.1629, 0.997], ["S", 0.5171, 0.1638, 0.1118], ["Mo", 0.0124, 0.8274, 0.0534], ["S", 0.6822, 0.4946, 0.996], ["S", 0.6819, 0.4965, 0.1124], ["Mo", 0.0139, 0.3285, 0.0539], ["S", 0.68, 0.9951, 0.9954], ["S", 0.6815, 0.9944, 0.1111], ["Sr", 0.9985, 0.2889, 0.7011], ["O", 0.0795, 0.1515, 0.7474], ["Sr", 0.0769, 0.1254, 0.3586], ["O", 0.0687, 0.3589, 0.3489], ["Sr", 0.3325, 0.3257, 0.4883], ["Sr", 0.6254, 0.9356, 0.6238], ["O", 0.6761, 0.7547, 0.3825], ["Sr", 0.0136, 0.1961, 0.8263], ["Sr", 0.4873, 0.1334, 0.4287], ["O", 0.2298, 0.3385, 0.2435], ["Sr", 0.7232, 0.5187, 0.8332], ["O", 0.9531, 0.9816, 0.8754], ["Sr", 0.8484, 0.7872, 0.2991], ["Sr", 0.1732, 0.806, 0.2468], ["O", 0.5968, 0.5923, 0.8881], ["Sr", 0.8226, 0.2303, 0.3781], ["O", 0.7269, 0.1434, 0.7088], ["O", 0.2401, 0.6399, 0.7271], ["Si", 0.7406, 0.9976, 0.2761], ["O", 0.0158, 0.1421, 0.6312], ["Sr", 0.106, 0.9512, 0.4758], ["O", 0.1061, 0.7397, 0.4758], ["O", 0.7851, 0.744, 0.7987], ["O", 0.6263, 0.1515, 0.5892], ["O", 0.5078, 0.2802, 0.8211], ["Si", 0.9692, 0.0301, 0.5833], ["O", 0.4679, 0.6792, 0.6748], ["O", 0.7517, 0.0393, 0.7966], ["Sr", 0.0189, 0.6518, 0.5812], ["Sr", 0.9016, 0.2835, 0.577], ["Sr", 0.5851, 0.1805, 0.2653], ["O", 0.349, 0.5546, 0.3342], ["Sr", 0.6494, 0.6531, 0.7269], ["O", 0.1236, 0.4574, 0.8558], ["O", 0.7628, 0.2471, 0.4697], ["Sr", 0.2788, 0.2775, 0.617], ["O", 0.2535, 0.4271, 0.6796], ["O", 0.2594, 0.2357, 0.8405], ["Sr", 0.3259, 0.7393, 0.489], ["Si", 0.6779, 0.9959, 0.7407], ["Sr", 0.1656, 0.1127, 0.2203], ["O", 0.7978, 0.8224, 0.4723], ["O", 0.488, 0.9153, 0.4358], ["Si", 0.34, 0.575, 0.7124], ["Sr", 0.4969, 0.8175, 0.3575], ["Sr", 0.3027, 0.8968, 0.6939], ["O", 0.4432, 0.1842, 0.3333], ["O", 0.9059, 0.0572, 0.288], ["O", 0.7147, 0.53, 0.3215], ["O", 0.295, 0.0198, 0.808], ["O", 0.8153, 0.5544, 0.5248], ["Si", 0.2212, 0.4648, 0.3749], ["O", 0.8306, 0.0306, 0.5625], ["Sr", 0.0235, 0.3497, 0.2587], ["Sr", 0.3225, 0.6091, 0.5987], ["O", 0.7064, 0.458, 0.7366], ["Si", 0.8135, 0.8693, 0.4132], ["O", 0.8523, 0.0332, 0.41], ["O", 0.8466, 0.3968, 0.8603], ["O", 0.7306, 0.9073, 0.7071], ["O", 0.1718, 0.0173, 0.3005], ["O", 0.5085, 0.9268, 0.7479], ["Sr", 0.0349, 0.866, 0.8099], ["Sr", 0.6922, 0.9961, 0.4889], ["Sr", 0.6933, 0.2335, 0.795], ["O", 0.9862, 0.6502, 0.3038], ["Sr", 0.4846, 0.4249, 0.3593], ["O", 0.3602, 0.0516, 0.2172], ["Sr", 0.9714, 0.9551, 0.6943], ["O", 0.818, 0.3622, 0.297], ["O", 0.9222, 0.8697, 0.6014], ["O", 0.958, 0.3823, 0.778], ["Si", 0.3562, 0.1609, 0.8425], ["Sr", 0.3958, 0.5712, 0.2443], ["O", 0.1127, 0.4926, 0.5439], ["Sr", 0.122, 0.7435, 0.3836], ["Si", 0.2974, 0.0324, 0.3367], ["O", 0.0748, 0.824, 0.722], ["O", 0.4051, 0.5348, 0.7619], ["Si", 0.9973, 0.4736, 0.8315], ["Sr", 0.3093, 0.7898, 0.8062], ["O", 0.9471, 0.8576, 0.3906], ["O", 0.9877, 0.8529, 0.219], ["O", 0.2424, 0.0212, 0.3946], ["Sr", 0.6872, 0.6892, 0.5497], ["O", 0.04, 0.6378, 0.8188], ["O", 0.9126, 0.4391, 0.6431], ["O", 0.3218, 0.8995, 0.325], ["Sr", 0.6233, 0.3268, 0.5258], ["Sr", 0.9885, 0.4793, 0.4691], ["Sr", 0.3266, 0.2655, 0.744], ["Sr", 0.9708, 0.576, 0.7234], ["O", 0.7423, 0.094, 0.2251], ["Si", 0.8503, 0.5073, 0.3249], ["Sr", 0.3721, 0.0389, 0.5812], ["O", 0.464, 0.4424, 0.5624], ["O", 0.3624, 0.1221, 0.5015], ["O", 0.1082, 0.0998, 0.5473], ["Sr", 0.3553, 0.493, 0.855], ["O", 0.5461, 0.3901, 0.4415], ["O", 0.3738, 0.1574, 0.6635], ["O", 0.6655, 0.0496, 0.3167], ["O", 0.1975, 0.6016, 0.2256], ["O", 0.8869, 0.4968, 0.3846], ["O", 0.6482, 0.8297, 0.2679], ["O", 0.271, 0.8046, 0.6077], ["Sr", 0.6563, 0.2953, 0.666], ["O", 0.523, 0.7831, 0.5495], ["O", 0.2578, 0.3546, 0.4038], ["Sr", 0.7033, 0.8446, 0.8579], ["O", 0.3635, 0.1047, 0.8993], ["O", 0.4431, 0.7548, 0.8689], ["Sr", 0.7709, 0.5927, 0.437], ["O", 0.214, 0.5781, 0.4128], ["H", 0.9362, 0.8083, 0.1891], ["H", 0.1866, 0.5867, 0.1899], ["H", 0.7354, 0.0529, 0.1924], ["H", 0.3846, 0.0471, 0.1829], ["H", 0.0085, 0.0103, 0.9054], ["H", 0.4186, 0.7667, 0.9024], ["H", 0.4017, 0.1773, 0.9242], ["H", 0.603, 0.5768, 0.9231]]}, "structure_after_r2scan": {"lattice_angstrom": [[11.0, 0.0, 0.0], [-5.5, 9.526, 0.0], [0.0, 0.0, 26.689]], "sites_fractional": [["Mo", 0.1916, 0.6442, 0.0518], ["S", 0.8594, 0.3114, 0.9934], ["S", 0.8599, 0.3125, 0.1111], ["Mo", 0.3584, 0.9785, 0.0517], ["S", 0.0249, 0.6433, 0.9929], ["S", 0.025, 0.6453, 0.1102], ["Mo", 0.1915, 0.144, 0.0518], ["S", 0.8561, 0.809, 0.9926], ["S", 0.8573, 0.81, 0.1091], ["Mo", 0.3572, 0.4775, 0.053], ["S", 0.0255, 0.1455, 0.9933], ["S", 0.0243, 0.1436, 0.1103], ["Mo", 0.5245, 0.8112, 0.0523], ["S", 0.1921, 0.4776, 0.9935], ["S", 0.191, 0.4781, 0.1112], ["Mo", 0.5248, 0.3107, 0.0523], ["S", 0.192, 0.9782, 0.9928], ["S", 0.1897, 0.9759, 0.1097], ["Mo", 0.6902, 0.6432, 0.0519], ["S", 0.3582, 0.3123, 0.994], ["S", 0.3574, 0.3101, 0.111], ["Mo", 0.8585, 0.977, 0.0512], ["S", 0.5227, 0.6441, 0.9943], ["S", 0.5245, 0.6446, 0.1113], ["Mo", 0.6938, 0.1454, 0.0525], ["S", 0.3583, 0.8116, 0.9935], ["S", 0.3581, 0.812, 0.1104], ["Mo", 0.859, 0.4774, 0.052], ["S", 0.5279, 0.1446, 0.9945], ["S", 0.5261, 0.1445, 0.1106], ["Mo", 0.0243, 0.8106, 0.0511], ["S", 0.6918, 0.4763, 0.9939], ["S", 0.6919, 0.4776, 0.1106], ["Mo", 0.0257, 0.3121, 0.0523], ["S", 0.6913, 0.9777, 0.9932], ["S", 0.693, 0.977, 0.11], ["Sr", 0.0043, 0.283, 0.6985], ["O", 0.0888, 0.1413, 0.7432], ["Sr", 0.0536, 0.1314, 0.3678], ["O", 0.0534, 0.3703, 0.3574], ["Sr", 0.317, 0.3395, 0.4907], ["Sr", 0.6215, 0.9347, 0.6288], ["O", 0.6497, 0.7488, 0.3806], ["Sr", 0.02, 0.1856, 0.8221], ["Sr", 0.4692, 0.1484, 0.4362], ["O", 0.2139, 0.3741, 0.2271], ["Sr", 0.7273, 0.5054, 0.8276], ["O", 0.9565, 0.9752, 0.8764], ["Sr", 0.8291, 0.796, 0.3002], ["Sr", 0.1709, 0.8397, 0.2511], ["O", 0.5963, 0.5654, 0.8881], ["Sr", 0.7961, 0.2307, 0.3782], ["O", 0.7263, 0.1286, 0.7087], ["O", 0.244, 0.6318, 0.7265], ["Si", 0.723, 0.0075, 0.2766], ["O", 0.0207, 0.1498, 0.6261], ["Sr", 0.0922, 0.9572, 0.486], ["O", 0.0682, 0.726, 0.4759], ["O", 0.7848, 0.7314, 0.7999], ["O", 0.6376, 0.1545, 0.5874], ["O", 0.5038, 0.2592, 0.8113], ["Si", 0.9731, 0.0438, 0.5768], ["O", 0.473, 0.6777, 0.6735], ["O", 0.763, 0.0289, 0.7964], ["Sr", 0.0123, 0.6544, 0.5786], ["Sr", 0.9093, 0.2847, 0.5722], ["Sr", 0.5714, 0.2009, 0.2704], ["O", 0.3243, 0.5566, 0.3276], ["Sr", 0.657, 0.6504, 0.7255], ["O", 0.1292, 0.4513, 0.8539], ["O", 0.7635, 0.2636, 0.4727], ["Sr", 0.2825, 0.2715, 0.6145], ["O", 0.2624, 0.4208, 0.6797], ["O", 0.2617, 0.2211, 0.8383], ["Sr", 0.3085, 0.7435, 0.4908], ["Si", 0.6867, 0.983, 0.741], ["Sr", 0.1398, 0.1366, 0.2273], ["O", 0.7644, 0.8149, 0.4727], ["O", 0.475, 0.9333, 0.4405], ["Si", 0.3473, 0.5707, 0.7115], ["Sr", 0.4741, 0.8289, 0.362], ["Sr", 0.3066, 0.8874, 0.6957], ["O", 0.4381, 0.2049, 0.3426], ["O", 0.8879, 0.0673, 0.2901], ["O", 0.7014, 0.5356, 0.3121], ["O", 0.295, 0.991, 0.8231], ["O", 0.7852, 0.5667, 0.5403], ["Si", 0.2163, 0.481, 0.3747], ["O", 0.8076, 0.9919, 0.5689], ["Sr", 0.0451, 0.4175, 0.2666], ["Sr", 0.3089, 0.6006, 0.5997], ["O", 0.718, 0.4601, 0.7337], ["Si", 0.7836, 0.862, 0.4137], ["O", 0.8172, 0.0251, 0.4102], ["O", 0.8485, 0.3826, 0.8601], ["O", 0.7456, 0.9016, 0.7057], ["O", 0.1673, 0.0528, 0.3067], ["O", 0.517, 0.9088, 0.7501], ["Sr", 0.0366, 0.8586, 0.8078], ["Sr", 0.6797, 0.0045, 0.494], ["Sr", 0.6975, 0.2157, 0.7951], ["O", 0.9794, 0.6557, 0.3023], ["Sr", 0.5015, 0.465, 0.3684], ["O", 0.3471, 0.0885, 0.219], ["Sr", 0.9893, 0.956, 0.686], ["O", 0.8109, 0.37, 0.2977], ["O", 0.9948, 0.909, 0.5866], ["O", 0.9586, 0.3704, 0.7768], ["Si", 0.3627, 0.1516, 0.8426], ["Sr", 0.4063, 0.6, 0.2427], ["O", 0.1111, 0.5046, 0.5374], ["Sr", 0.0997, 0.7593, 0.3849], ["Si", 0.2875, 0.0581, 0.344], ["O", 0.0788, 0.8201, 0.7217], ["O", 0.413, 0.5328, 0.7616], ["Si", 0.9982, 0.4618, 0.8302], ["Sr", 0.3103, 0.769, 0.8083], ["O", 0.9232, 0.8578, 0.3925], ["O", 0.9797, 0.8751, 0.2208], ["O", 0.225, 0.039, 0.4015], ["Sr", 0.656, 0.6941, 0.5526], ["O", 0.0371, 0.6246, 0.8173], ["O", 0.9241, 0.4289, 0.642], ["O", 0.3054, 0.9221, 0.3303], ["Sr", 0.6197, 0.3333, 0.5304], ["Sr", 0.9985, 0.4712, 0.4601], ["Sr", 0.3379, 0.2671, 0.7411], ["Sr", 0.9802, 0.5706, 0.7212], ["O", 0.7127, 0.0957, 0.2254], ["Si", 0.8368, 0.5164, 0.3233], ["Sr", 0.3839, 0.0256, 0.5827], ["O", 0.4336, 0.4673, 0.5641], ["O", 0.3466, 0.1346, 0.5134], ["O", 0.0745, 0.1455, 0.5318], ["Sr", 0.3596, 0.4809, 0.8531], ["O", 0.5471, 0.4057, 0.4498], ["O", 0.3844, 0.1523, 0.6619], ["O", 0.6423, 0.0526, 0.3174], ["O", 0.2207, 0.6558, 0.225], ["O", 0.8654, 0.5082, 0.3837], ["O", 0.6365, 0.8389, 0.2666], ["O", 0.2563, 0.7943, 0.6119], ["Sr", 0.6681, 0.291, 0.6662], ["O", 0.4999, 0.8003, 0.5511], ["O", 0.2608, 0.3801, 0.4051], ["Sr", 0.7082, 0.8324, 0.8579], ["O", 0.4071, 0.1531, 0.9029], ["O", 0.4494, 0.7399, 0.8717], ["Sr", 0.7874, 0.6057, 0.4524], ["O", 0.2224, 0.6084, 0.4087], ["H", 0.9198, 0.827, 0.1928], ["H", 0.2034, 0.6309, 0.19], ["H", 0.7102, 0.0525, 0.1937], ["H", 0.3778, 0.0892, 0.1852], ["H", 0.0284, 0.0128, 0.9017], ["H", 0.4235, 0.7538, 0.9047], ["H", 0.4645, 0.2483, 0.9142], ["H", 0.6156, 0.5483, 0.9216]]}, "definitions": "The barrier for holes is the channel's valence edge less the insulator's, and that for electrons is the insulator's conduction edge less the channel's. By our own rule, the glass's valence edge passes over one filled level for every 20 anions, which in oxides usually puts it 0.2 to 0.7 eV under the highest, and with nitrogen can put it further. Its conduction edge passes over up to as many empty levels that are spread over fewer than ten atoms.", "notes_on_the_results": {"why_null": "Most of this design's stacks have no gap, so charge can cross their interfaces and pin the line-up. The mean barriers are left null, as are those of each stack with no gap."}, "run_times": ["r²SCAN and HSE06 on the channel in our DFT code, 2 runs (3 to 12 atoms): 8 to 30 s each on 16 vCPUs (AMD EPYC, Intel Xeon).", "melt, quench and vibrations of the glass with PET-MAD, 6 runs (99 atoms): 1,245 to 2,985 s each on 4 vCPUs (AMD EPYC).", "r²SCAN relaxation of the glass in our DFT code, 6 runs (99 atoms): 154 to 745 s each on 16 vCPUs (AMD EPYC, Intel Xeon).", "levels of the glass in our DFT code, once with HSE06 and twice with dielectric-dependent PBE0, 6 runs (99 atoms): 181 to 401 s each on 16 vCPUs (AMD EPYC, Intel Xeon).", "melt and quench of the film with PET-MAD, 16 runs (122 atoms): 2,081 to 2,317 s each on 4 vCPUs (AMD EPYC).", "relaxation of the sheet on the film with PET-MAD and D3, 16 runs (158 atoms): 270 to 605 s each on 4 vCPUs (AMD EPYC, Intel Xeon).", "r²SCAN+rVV10 relaxation of the stack in our DFT code, 16 runs (158 atoms): 66 to 121 s each on 16 vCPUs (AMD EPYC, Intel Xeon)."]}